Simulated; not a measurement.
{"formula": "Ag2HgSiTeS3", "space_group": "Cm", "property": "electronic permittivity and Born charges", "method": {"name": "HSE06 perturbation theory, with the ions held, on the structure from r²SCAN+rVV10", "program": "dft", "known_error": "In our tests of HSE06 on 19 crystals without moments, the electronic permittivity was typically 2% from the measured one, and at worst 35% too low."}, "notes": ["Those differ slightly, which adds to the error of any difference between the runs, and can by itself fail a check.", "The structure's stability wasn't tested in HSE06.", "The values leave out spin–orbit coupling.", "The remaining notes are on the crystal's structure and ground state.", "r²SCAN+rVV10 puts Cu's and Ag's filled d levels too high, so such a compound's gap is typically 0.6 to 1.1 eV too narrow, and can close."], "caution": "Some of these results are doubtful; see the notes after them.", "structure": {"cell": {"a": 8.231, "b": 7.89, "c": 7.065, "beta": 124.13}, "sites": [["Ag", "4b", 0, 0.2003, 0], ["Hg", "2a", 0.4474, 0, 0.4881], ["Si", "2a", 0.9356, 0, 0.4558], ["Te", "2a", 0.3026, 0, 0.7521], ["S", "2a", 0.8252, 0, 0.6646], ["S", "4b", 0.3562, 0.2822, 0.2413]], "relaxed_in": "r²SCAN+rVV10", "starting_structure": "a calculated one from the Open Quantum Materials Database"}, "values": {"electronic_permittivity": null, "refractive_index": null, "principal_refractive_indices": null, "birefringence": null, "reflectance_below_the_gap": null, "electronic_polarisability_Å3_per_formula_unit": null, "electronic_permittivity_tensor": null, "born_charges_e": null}, "ground_state": {"method": "r²SCAN+rVV10", "program": "dft", "energy_above_hull_meV_per_atom": 68, "magnetic_order": "none"}, "notes_on_the_results": {"notes": ["The numbers that follow are only as calculated, and are too unsure to count as results. The response to a field didn't converge with the k-points of our usual mesh, and no finer one was run.", "Electronic permittivity ε∞, with the ions held: 6.52 along b, and from 6.51 to 7.27 in the plane of a and c, with a mean of 6.77. Well below the gap and above the vibrations, the mean gives a refractive index of 2.601, and the birefringence is 0.145.", "Born charges in e, as means over directions: Ag +1.12 (principal values +0.97, +1.09 and +1.29), Hg +2.61 (principal values +1.80, +2.98 and +3.05), Si +2.88 (principal values +2.51, +3.00 and +3.12), Te −1.24 (principal values −1.93, −1.12 and −0.68), S1 −2.12 (principal values −3.58, −1.56 and −1.22), S2 −2.18 (principal values −3.23, −1.83 and −1.47).", "Where the gap without exact exchange is narrow or closed, as it is here, HSE06's electronic permittivity can be far off."]}, "run_times": {"this_property": ["HSE06 single point (8 atoms, 45 k-points): 20 s on 16 vCPUs (AMD EPYC).", "HSE06 DFPT permittivity and Born charges with their ground state (8 atoms, 45 k-points): 16 min on 16 vCPUs (AMD EPYC).", "r²SCAN DFPT permittivity and Born charges with their ground state (8 atoms, 45 k-points): 63 s on 16 vCPUs (AMD EPYC).", "r²SCAN DFPT permittivity and Born charges with their ground state (8 atoms, 200 k-points, 600-point k-mesh for the density and further k-points of its own for the field's response): 2.4 min on 16 vCPUs (AMD EPYC).", "Together these used 5.2 vCPU-hours."]}}